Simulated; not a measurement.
{"formula": "ZrO2", "space_group": "Pbca", "property": "effective masses", "method": {"name": "r²SCAN without spin–orbit coupling or phonons, as the bare bands' conductivity masses, averaged over each edge's carriers at 300 K", "program": "The DFT code and BoltzTraP2 26.3.1", "known_error": "In our tests against HSE06 with spin–orbit coupling, r²SCAN's mean masses were 8% off for the electrons of 12 semiconductors and 13% off for the holes of nine, which were mostly too light."}, "notes": ["A carrier's mass is the harmonic mean over directions.", "The distance to the next band is the least at one k-point, among the states within 0.1 eV of the edge.", "The remaining notes are on the crystal's structure and ground state.", "A crystal with this formula and space group has been made, but this one began from another, predicted structure, and needn't have the same arrangement of atoms.", "The gap in r²SCAN is typically 20 to 30% too narrow, by our tests."], "structure": {"cell": {"a": 5.552, "b": 9.986, "c": 5.778}, "sites": [["Zr", "8c", 0.1481, 0.1298, 0.0931], ["O", "8c", 0.0241, 0.732, 0.124], ["O", "8c", 0.1701, 0.5148, 0.3448]], "relaxed_in": "r²SCAN", "starting_structure": "a calculated one from the Alexandria database"}, "values": {"electron_mass_mₑ": 1.0, "electron_masses_by_direction_mₑ": {"along c": 0.59, "along b": 1.1, "along a": 3.3}, "electron_density_of_states_mass_mₑ": 1.3, "effective_density_of_conduction_states_at_300_K_per_cm3": 3.7e+19, "conduction_bottom_at": "Γ", "distance_to_the_next_conduction_band_eV": 0.46, "hole_mass_mₑ": 2.1, "hole_masses_by_direction_mₑ": {"along c": 1.8, "along b": 2.0, "along a": 2.4}, "hole_density_of_states_mass_mₑ": 2.0, "effective_density_of_valence_states_at_300_K_per_cm3": 7.3e+19, "valence_top_at": "Γ", "distance_to_the_next_valence_band_eV": 0.05}, "ground_state": {"method": "r²SCAN", "program": "dft", "energy_above_hull_meV_per_atom": 61, "magnetic_order": "none"}, "notes_on_the_results": {"notes": ["The remaining notes are on the crystal's structure and ground state.", "The crystal lies 61 meV per atom above another structure of this formula, a measured one (COD 2300296) in space group P2_1/c."]}, "run_times": {"this_property": ["r²SCAN single point with band energies, 6 runs (24 atoms, 36 k-points): from 8 s (bands at 33 k-points) to 29 s (bands at 320 k-points) on 16 vCPUs (AMD EPYC), summing to 1.7 min.", "BoltzTraP2, band interpolation and Boltzmann transport (24 atoms, 10 bands, 462 irreducible k-points): 13 s on 4 vCPUs (AMD EPYC).", "Together these used 28 vCPU-minutes."]}}